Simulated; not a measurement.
{"formula": "Ba3Tb2O5Cl2", "space_group": "I4/mmm", "property": "relaxed structure and formation energy", "method": {"name": "r²SCAN", "program": "our DFT code", "known_error": "On compounds of trivalent lanthanides with 4f in the core in our tests, it missed measured volumes by 1.5% and five formation enthalpies by 0.1 eV per atom on average. Its competing phases and elements may have used any of our builds. Put on one zero, their energies agreed within 0.13 meV per atom in nine of ten, but about one magnetic run in fifty ended in another state."}, "notes": ["The hull is built from a list of measured and predicted phases of these elements, in the same method. Most of those were relaxed by a learned potential and then loosely by DFT, which in a few left the potential's cell as it was.", "A label such as Ba1 counts that element's sites, in the structure's order.", "Our list of phases has no other structure of this formula, so none was compared.", "Tb is calculated as trivalent, with its 4f electrons held in the core, so their moment and levels are left out. Its PAW file is pslibrary's, regenerated with an added f projector that was set by agreement with VASP.", "Holding 4f in the core leaves false steps in formation energy from one lanthanide to the next. In our tests against measurement, and relative to La₂O₃, the sesquioxides in plain r²SCAN are bound too weakly by 0.4 eV for each Pr, 0.25 for Nd and 0.1 for Sm, and too strongly by up to 0.1 for Tb to Er and 0.2 for Tm. Gd's and Lu's, with 4f in the valence, are 0.15 and 0.2 too weak on that scale. The steps are smaller in alloys. The energy above the hull mostly cancels these steps. A frozen 4f shell overstates the lanthanides' contraction. In our r²SCAN tests against measured cells, insulators' volumes were typically 2% too large with Pr or Nd and 1 to 2% too small with Dy to Tm, against 0.5% too large with Y, La or Lu. Tb's filled 4f level can really lie above the anions' bands, and narrow the gap greatly. Tb₂O₃'s measured optical gap is 3.8 eV (quoted by Gillen et al., arXiv:1208.0503), while in our test HSE06 gave 5.1 with Tb's 4f shell frozen.", "The gap in r²SCAN is usually too narrow, unless a real 4f level lies inside it."], "caution": "Some of these results are doubtful; see the notes after them.", "structure": {"cell": {"a": 4.444, "c": 24.975}, "sites": [["Ba", "2a", 0, 0, 0], ["Ba", "4e", 0, 0, 0.162], ["Tb", "4e", 0, 0, 0.4141], ["O", "2b", 0, 0, 0.5], ["O", "8g", 0, 0.5, 0.0975], ["Cl", "4e", 0, 0, 0.2944]], "relaxed_in": "r²SCAN", "before_relaxation": {"source": "a calculated one from the Open Quantum Materials Database", "space_group": "I4/mmm", "cell": {"a": 4.44, "c": 24.905}, "sites": [["Ba", "2a", 0, 0, 0], ["Ba", "4e", 0, 0, 0.1636], ["Tb", "4e", 0, 0, 0.4136], ["O", "2b", 0, 0, 0.5], ["O", "8g", 0, 0.5, 0.0984], ["Cl", "4e", 0, 0, 0.2936]]}}, "values": {"formation_energy_eV_per_atom": -3.312, "energy_above_hull_meV_per_atom": 6, "band_gap_eV": 4.0, "gap_is_direct": true, "least_direct_gap_eV": 4.0, "density_g_per_cm3": 5.93, "volume_Å3_per_atom": 20.55, "magnetic_order_without_4f_moments": "none", "dimensions_of_bonding": 3, "is_polar": false, "nearest_neighbours_Å": {"Tb–O": 2.14, "Ba–O": 2.75, "Tb–Cl": 2.99}, "neighbours": {"Ba1": "12 O (4 at 3.14 and 8 at 3.30 Å) [BaO₁₂ cuboctahedron]", "Ba2": "4 O at 2.75 Å and 5 Cl (1 at 3.31 and 4 at 3.33 Å)", "Tb": "5 O (1 at 2.14 and 4 at 2.24 Å) and 1 Cl at 2.99 Å [TbO₅Cl octahedron, uneven bonds, angles 83 to 97°]", "O1": "2 Tb at 2.14 Å (180° apart) and 4 Ba at 3.14 Å", "O2": "2 Tb at 2.24 Å (165° apart) and 4 Ba (2 at 2.75 and 2 at 3.30 Å)", "Cl": "1 Tb at 2.99 Å and 5 Ba (1 at 3.31 and 4 at 3.33 Å)"}, "shortest_distances_of_other_pairs_Å": {"Ba–Tb": 3.67}, "lowest_mixture_of_other_formulas": [{"formula": "Ba2TbO3Cl", "space_group": "P4/nmm", "share_of_atoms": 0.467, "formation_energy_eV_per_atom": -3.25, "structure_is_by_analogy": true}, {"formula": "BaTb2O4", "space_group": "Pnma", "share_of_atoms": 0.35, "formation_energy_eV_per_atom": -3.584, "structure_is_from": "the Materials Project"}, {"formula": "Ba4OCl6", "space_group": "P6_3mc", "share_of_atoms": 0.183, "formation_energy_eV_per_atom": -2.983, "structure_is_from": "the Materials Project"}], "energy_above_that_mixture_meV_per_atom": 6}, "notes_on_the_results": {"notes": ["A learned potential took the relaxation's first steps, and DFT finished it. Its relaxation looked for no distortion of lower symmetry, except any that an order of spins or orbitals brings. A separate calculation of its harmonic phonons, in the same method, gave an imaginary mode. That may mean that the crystal would distort at 0 K. These values are for the structure as given.", "Through its 12 O, Ba1 shares faces with 6 Ba and 8 Tb, and corners with 12 Ba. Through its 4 O and 5 Cl, Ba2 shares faces with 5 Ba and 4 Tb, edges with 4 Ba, and corners with 8 Ba and 1 Tb. Through its 5 O and 1 Cl, Tb shares faces with 8 Ba, and corners with 1 Ba and 5 Tb (Tb–O–Tb 165 to 180°).", "The formation energy is relative to bcc Ba, hcp Tb (taken without spin, though weak 5d moments would lower that metal by about 20 meV per atom in r²SCAN with 4f frozen), O₂ molecules and Cl₂ molecules.", "No moments survive from a start with parallel spins.", "The band gap is direct, at the zone-boundary point k = (0, 0, 1). The valence bands are as high at Γ, to within 0.01 eV. Here k is in the reciprocal axes of the conventional cell."]}, "run_times": {"relaxation_and_ground_state": ["Our DFT code, r²SCAN single point, 2 runs (12 atoms): 8 s (144 k-points) and 12 s (49 k-points, spin-polarised) on 4 vCPUs (AMD EPYC).", "Our DFT code, r²SCAN relaxation (12 atoms, 49 k-points, 5 steps): 11 s on 4 vCPUs (AMD EPYC).", "Our DFT code, r²SCAN single point with band energies, 6 runs (12 atoms, 49 k-points): from 8 s (bands at 6 k-points) to 13 s (bands at 33 k-points) on 4 vCPUs (AMD EPYC), summing to 57 s.", "Together these used 5.9 vCPU-minutes."]}}